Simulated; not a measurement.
{"film": "amorphous InGaZnO₄ of low density (4.75 g/cm³)", "defect": "one H in an oxygen vacancy", "series": "Single H atoms in oxygen vacancies in amorphous InGaZnO₄ of low density (4.75 g/cm³), from site to site", "method": "Plane-wave PAW DFT in our DFT code, at the one k-point (¼, ¼, ¼) and at the film's own fixed lattice. r²SCAN found the structures, with the middle of a smooth cutoff at 330 eV in the searches and then at 540 eV. HSE06, DD-PBE0 and HISS are single points at those structures, at 510 eV. DD-PBE0 has 1/ε∞ = 0.337 of exact exchange, by the film's calculated ε∞, and HISS is a double range-separated hybrid. An even number of electrons was relaxed without spin, and then tested for a lower magnetic state in r²SCAN, but in the hybrids only at saddles with a narrow gap. \"HSE06, relaxed\" is no single point, but has each structure converged again in HSE06. At each charge DFT relaxed starting structures about the site, and for a full shell that stayed there a learned potential proposed more. The lowest form at the site was taken, which needn't be the lowest in the cell. Where hops were searched, it then settled, step by step, into any lower minimum that it reaches with its electrons kept, either over less than 0.2 eV or, if that minimum is no hop away, by a way no higher than its lowest hop. Values are for the settled form unless they say otherwise. Only forms with the H on metal were searched, and a hydroxyl beside trapped electrons may lie lower. Further electrons count as the defect's if a metal within 4.2 Å of the H has a good share of them, so their trap may be a new bond beside it. Some starts at −1 moved metals or an O by 1 to 3 Å to make room for one, and how fast such a form arises is unknown. The learned potential followed up only the first round of those starts, and only where that gave a new or lower form. A formation energy has the Fermi level at the conduction edge, counts O from ½O₂ and H from ½H₂ at rest, and has Kumagai and Oba's correction for a charge's images. A level (q/q′) is the Fermi level at which those charges tie. Levels are counted from the same method's conduction edge in the perfect cell, with its atoms at rest, so a negative one is in the gap and a positive one in the band. That edge is at Γ, from a 2×2×2 mesh. Electrons that spread over more than a quarter of the atoms are the band's, and give no value. Atoms' shares and charges, lengths and harmonic wavenumbers are r²SCAN's. A free energy adds the ideal gas and three modes for each atom that comes or goes, and no other change in the film's vibrations or edges. To see whether the glass itself had relaxed, each full shell's form was undone, with any missing O put back in the best of up to 25 holes. A form one hop away wasn't, and may include such a gain. It's the end of one of the lowest few hops, and others may end lower. In, Ga and Zn count as bonded to O within 2.65, 2.35 and 2.5 Å, and to H within 2.45, 2.2 and 2.25. A bond to O is broken or made if it passes that by 0.15 Å on both sides. Coordinates are in Å from the O, the vacant site, the H or the middle of two H.", "film's_making": "The film is modelled by 8 cubic, periodic and stoichiometric cells of 168 atoms, with no surface and no hydrogen of their own. A learned potential cooled each from a melt, at 10 K/ps from 1,900 to 700 K, in a swollen box that it then released, which left it less dense, with wider voids. r²SCAN relaxed the cells to zero pressure, though a cube keeps a shear stress of about 1 GPa, and aged them: it put a vacancy (neutral, and +2) or a proton at each O, or a hydride beside each metal atom, relaxed, undid that and relaxed again, and kept any form that was over 0.04 eV lower with no O–O or metal–metal bond. A wider search can still find lower ones. A sputtered or ALD film isn't made so, and its structure may differ.", "known_errors": "At 34 sites r²SCAN's search was repeated with twice the effort and another seed. Of their 60 forms, 49 kept their energy within 0.05 eV. Seven came out lower, by up to 0.4 eV (about 30% of r²SCAN's gap), and four higher, by up to 0.75. Forms in five compositions were relaxed again in cells eight times as large, in r²SCAN at the lower cutoff and with no new search. Some bare vacancies then gave their electrons to the band, and fell by 0.4 to 1.5 eV (30% of r²SCAN's gap or more), so the small cell can hold forms that a film wouldn't. They were all three neutral ones whose filled level lay within 0.3 eV of the conduction edge, three of 13 from there to 0.7, and seven of nine at +1 within 0.6, but none of 13 deeper forms. With electrons kept at the defect, 39 levels moved by 0.05 eV (root mean square; 4% of that gap), and 81 formation energies by 0.06, but 20 others, in which more than five atoms move over 0.5 Å, by 0.18 (15%). At the same structures, 16 r²SCAN levels differed in VASP by 0.04 eV, and 40 formation energies by 0.07 (root mean squares; 3 and 5% of the gap). From each method's conduction edge, 29 levels lay on average 0.57 eV higher in r²SCAN than in the RPA with G₀W₀'s edge, and 0.40 higher in HSE06 (19 and 14% of G₀W₀'s gap). DD-PBE0's and HISS's differed from the RPA's by 2 and 5% of it (root mean squares), though their gaps are 17% wider. Those tests were made before starts that rearrange the film were added at −1. With about twice the starts, that form's energy then stayed within 0.05 eV at 11 of 16 sites, fell at two, by up to 0.7 eV (about half of r²SCAN's gap), and rose at three, by up to 0.5. In cells eight times as large, 20 forms with two electrons trapped beside one H were relaxed again too. Five of the nine whose filled level lay over r²SCAN's conduction edge or within 0.3 eV of it gave them to the band, but none of 11 deeper ones. With their electrons kept, their levels moved by 0.05 eV (root mean square; 3% of r²SCAN's gap). ", "lab_check": "We found no measured thermodynamic level or formation energy of this defect in an amorphous film, so those and their trends with composition are unchecked. In crystalline ZnO, r²SCAN makes H on an O site a shallow donor, as is observed. Five of hydrogen's harmonic wavenumbers in crystalline ZnO and In₂O₃ were 5.3% from measured ones in r²SCAN (root mean square, with the stretches' anharmonicity taken out), which just misses our bar of 5%. This defect's two were 8% low and 5% high. HSE06's gap of amorphous InGaZnO₄ is 21% under measured ones, and DD-PBE0's and HISS's are 8 to 9% over.", "cell": {"atoms": "In24 Ga24 Zn24 O96", "side_Å": 13.77, "film's_density_g/cm³": 4.75}, "site": "cell 5, site 161 (In2Ga), an O that was chosen at random, apart from its cell's others", "that_O_in_the_perfect_film": {"its_metals_(and_how_many_O_each_has)": "Ga at 1.82 Å (4 O), In at 2.07 Å (5 O), In at 2.17 Å (5 O)", "Bader_charge_e": -1.3, "electron's_potential_energy_over_the_mean_at_O_eV": 0.21, "atoms_within_3.5_Å_xyz": "O 0.00 0.00 0.00; Ga 0.58 -0.29 -1.70; In -1.88 -0.71 0.51; In 0.95 0.06 1.96; O -1.11 -0.36 2.43; O -0.65 0.68 -2.67; O 0.33 -2.10 -2.08; O 2.28 0.39 -1.90; O 2.22 1.57 1.36; O 2.19 -1.58 1.45; O -0.93 -2.88 0.72; O -2.99 0.73 -0.52; Ga -2.11 1.58 -1.92"}, "cell's_gap_eV": {"r²SCAN": 1.6, "HSE06": 2.72, "DD-PBE0": 4.27, "HISS": 3.61, "HSE06, relaxed": 2.77}, "calculated_static_permittivity_in_the_correction": 8.0, "charges": [{"charge": "+1", "starting_structures": "26", "hydrogen_is": "H on metal", "hydrogen": [{"nearest_O_Å": 2.656, "its_metals": "Ga at 1.67 Å (3 O), In at 1.99 Å (4 O)", "Bader_charge_e": -0.48}], "from_the_chosen_site_Å": 0.27, "film's_change": {"furthest_move": "In by 0.29 Å"}, "atoms_within_3.5_Å_xyz": "H 0.00 0.00 0.00; Ga 0.63 -0.16 -1.55; In -1.79 -0.61 0.64; O -0.89 -0.19 2.49; O -0.60 0.85 -2.45; In 1.18 0.18 2.40; O 0.39 -1.95 -1.89; O 2.29 0.57 -1.62; O -0.86 -2.67 0.88; O -2.87 0.87 -0.32; O 2.25 -1.39 1.53; Ga -2.06 1.77 -1.74; O 2.25 1.71 1.59", "H's_wavenumbers_cm⁻¹": [1587, 876, 672], "formation_energy_eV": {"r²SCAN": 3.64, "HSE06": 3.68, "DD-PBE0": 4.33, "HISS": 4.19, "HSE06, relaxed": 3.71}, "of_which_the_images'_correction_in_r²SCAN_eV": 0.17, "to_add_for_a_free_energy_eV": {"for its O, against 0.2 bar of O₂": {"100 °C": -0.39}, "for its H, against 0.05 bar of H₂": {"100 °C": 0.31}, "note": "Those two gases can't be in equilibrium together. In H₂, water sets a far lower potential for O, which wasn't calculated."}}, {"charge": "0", "starting_structures": "10, of which 5 gave electrons to the conduction band and 1 trapped their charge elsewhere in the film", "hydrogen_is": "H on metal", "hydrogen": [{"nearest_O_Å": 2.661, "its_metals": "Ga at 1.59 Å (3 O), In at 2.25 Å (4 O)", "Bader_charge_e": -0.45}], "trapped_electrons": {"of_the_highest_filled_level": "In with 3 O has 43% (and gains 0.52 e)"}, "from_the_chosen_site_Å": 0.2, "film's_change": {"furthest_move": "In by 1.37 Å", "move_over_0.5_Å": "1 In", "bonds_broken": "1 In–O"}, "trapped_electrons'_Kohn–Sham_level_eV": {"r²SCAN": -0.69, "HSE06": -1.24, "DD-PBE0": -2.53, "HISS": -1.71, "HSE06, relaxed": -1.2}, "formation_energy_eV": {"r²SCAN": 4.07, "HSE06": 3.93, "DD-PBE0": 4.03, "HISS": 4.22, "HSE06, relaxed": 3.93}}, {"charge": "−1", "starting_structures": "63, of which 24 gave electrons to the conduction band, 6 trapped their charge elsewhere in the film and 4 went to another place or bonding", "hydrogen_is": "H on metal", "hydrogen": [{"nearest_O_Å": 2.722, "its_metals": "Ga at 1.58 Å (3 O), In at 2.21 Å (4 O)", "Bader_charge_e": -0.44}], "trapped_electrons": {"of_the_highest_filled_level": "In with 2 O has 47% (and gains 1.04 e)"}, "from_the_chosen_site_Å": 0.26, "film's_change": {"furthest_move": "In by 2.34 Å", "move_over_0.5_Å": "2 In", "bonds_broken": "3 In–O", "bonds_made": "1 In–O"}, "atoms_within_3.5_Å_xyz": "H 0.00 0.00 0.00; Ga 0.25 -0.22 -1.55; In 0.80 0.09 2.06; O -1.22 -0.08 2.43; O 1.93 0.55 -1.89; O -0.97 0.78 -2.50; O 1.97 -1.51 1.34; O 0.12 -2.00 -2.06; O 1.95 1.65 1.35; O -1.03 -2.97 0.73; In 3.13 1.36 -0.37", "H's_wavenumbers_cm⁻¹": [1842, 696, 606], "trapped_electrons'_Kohn–Sham_level_eV": {"r²SCAN": -0.58, "HSE06": -1.15, "DD-PBE0": -2.4, "HISS": -1.55, "HSE06, relaxed": -1.25}, "formation_energy_eV": {"r²SCAN": 3.79, "HSE06": 3.34, "DD-PBE0": 2.9, "HISS": 3.46, "HSE06, relaxed": 3.3}, "of_which_the_images'_correction_in_r²SCAN_eV": 0.13, "to_add_for_a_free_energy_eV": {"for its O, against 0.2 bar of O₂": {"100 °C": -0.39}, "for its H, against 0.05 bar of H₂": {"100 °C": 0.31}, "note": "Those two gases can't be in equilibrium together. In H₂, water sets a far lower potential for O, which wasn't calculated."}}], "level_(+1/−1)_from_the_conduction_edge_eV": {"r²SCAN": 0.07, "HSE06": -0.17, "DD-PBE0": -0.71, "HISS": -0.36, "HSE06, relaxed": -0.2}, "stable_charge_at_the_conduction_edge,_before_any_hop": {"r²SCAN": "+1", "HSE06": "−1", "DD-PBE0": "−1", "HISS": "−1", "HSE06, relaxed": "−1"}, "those_methods_agree_on_it": false, "formation_energy_of_this_site's_vacancy_with_no_H,_before_any_settling_elsewhere,_by_charge_eV": {"+2": {"r²SCAN": 4.96, "HSE06": 5.31, "DD-PBE0": 6.78, "HISS": 6.46, "HSE06, relaxed": 5.39}, "0": {"r²SCAN": 3.59, "HSE06": 3.35, "DD-PBE0": 3.46, "HISS": 3.69, "HSE06, relaxed": 3.35}}, "energy_of_filling_it_from_H₂,_for_each_H,_with_electrons_at_the_conduction_edge_eV": {"from charge 0 to +1": {"r²SCAN": 0.05, "HSE06": 0.33, "DD-PBE0": 0.87, "HISS": 0.5, "HSE06, relaxed": 0.37}, "from charge +2 to +1": {"r²SCAN": -1.31, "HSE06": -1.64, "DD-PBE0": -2.45, "HISS": -2.27, "HSE06, relaxed": -1.67}}, "notes": ["At charge −1, a start whose charge was trapped further off, and so doesn't count as this defect's, lay 0.1 eV lower in the search."], "note_on_the_runs": "A run of rough relaxations has up to four, with the time of all and the steps of the longest.", "run_times": ["rough r²SCAN relaxations of a search, in our DFT code, 13 runs (168 atoms): 52 to 345 s each on 8 vCPUs (AMD EPYC).", "relaxations with a learned potential, and not DFT, 2 runs (168 atoms): 5 to 6 s each on one shared H100.", "rough r²SCAN relaxations of a search, in our DFT code, 25 runs (168 atoms): 278 to 2,519 s each on 4 vCPUs (AMD EPYC, Intel Xeon).", "r²SCAN relaxation and single point, in our DFT code, 4 runs (168 atoms): 319 to 918 s each on 8 vCPUs (AMD EPYC, Intel Xeon).", "single points in HSE06, DD-PBE0, HISS, with the search for lower states, in our DFT code, 2 runs (168 atoms): 42 to 49 s each on one H200.", "HSE06 relaxation and single point, in our DFT code, 2 runs (168 atoms): 23 to 31 s each on one H200.", "r²SCAN force constants by finite differences, in our DFT code, 3 runs (168 atoms): 208 to 613 s each on 8 vCPUs (AMD EPYC, Intel Xeon).", "single points in HSE06, DD-PBE0, HISS, with the search for lower states, in our DFT code, 2 runs (168 atoms): 60 to 119 s each on one H100.", "HSE06 relaxation and single point, in our DFT code, 2 runs (168 atoms): 29 to 71 s each on one H100.", "the molecule O₂ in each method, in our DFT code (2 atoms): 75 s on one H200.", "the molecule H₂ in each method, in our DFT code (2 atoms): 55 s on one H200.", "single points in r²SCAN, HSE06, DD-PBE0, HISS, with the search for lower states, in our DFT code (168 atoms): 198 s on one H200.", "single points in HSE06, with the search for lower states, in our DFT code (168 atoms): 40 s on one H200."]}